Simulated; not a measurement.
{"formula": "HgCd3S4", "space_group": "Pmn2_1", "property": "band gap", "method": {"name": "HSE06, without phonons or spin–orbit coupling, but for the values that name the coupling", "program": "dft", "known_error": "In our tests on 150 semiconductors to which it gave 1 to 4 eV, HSE06 missed the measured gap by 0.3 eV on average, and was up to about 1 eV too narrow in ionic ones."}, "notes": ["The change that spin–orbit coupling makes to the gap is from HSE06 made self-consistent with it."], "values": {"band_gap_eV": 1.75, "gap_type": "direct", "valence_top_at": "Γ", "conduction_bottom_at": "Γ", "least_direct_gap_eV": 1.75, "band_gap_with_spin_orbit_eV": 1.74, "least_direct_gap_with_spin_orbit_eV": 1.74}, "structure": {"cell": {"a": 8.297, "b": 7.186, "c": 6.758}, "sites": [["Hg", "2a", 0, 0.1666, 0], ["Cd", "2a", 0, 0.8337, 0.4994], ["Cd", "4b", 0.2501, 0.3333, 0.4993], ["S", "2a", 0, 0.1667, 0.3787], ["S", "2a", 0, 0.8311, 0.8747], ["S", "4b", 0.2483, 0.6657, 0.3747]], "relaxed_in": "r²SCAN+rVV10", "starting_structure": "a calculated one from the Alexandria database"}, "ground_state": {"method": "r²SCAN+rVV10", "program": "dft", "energy_above_hull_meV_per_atom": 13, "band_gap_eV": 1.13, "band_gap_with_spin_orbit_eV": 1.12, "magnetic_order": "none"}, "run_times": {"this_property": ["HSE06 single point (16 atoms, 54 k-points): 27 s on 32 vCPUs (AMD EPYC).", "HSE06 single point (16 atoms, 12 k-points): 15 s on 16 vCPUs (AMD EPYC).", "HSE06+SOC single point (16 atoms, 12 k-points): 1.8 min on 16 vCPUs (AMD EPYC).", "Together these used 46 vCPU-minutes."]}}